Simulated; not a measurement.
{"formula": "BiI3", "space_group": "R-3", "property": "relaxed structure and ground state", "method": {"name": "PBEsol", "program": "dft", "in_general": "The crystal is relaxed with density functional theory in a plane-wave PAW code, using PBEsol, a GGA functional, with spin. DFT starts from a learned potential's guess (PET-MAD or PET-OMat) where that lies near the starting structure, and from the starting structure too where the guess goes far. A few collinear magnetic orders are tried wherever a moment survives, and the relaxation keeps the starting symmetry unless such an order lowers it. All this is at 0 K, for perfectly ordered crystals, without zero-point energy, spin–orbit coupling, a Hubbard U or long-range dispersion forces.", "caveats": ["Spin–orbit coupling, which is left out, may narrow this gap. In our tests on 266 insulators with bismuth, pooled over methods from PBE and r²SCAN to hybrids and G₀W₀, it took 0.45 eV off the gap in the median, and up to 1.7."]}, "structure": {"cell": {"a": 7.573, "c": 20.867}, "sites": [["Bi", "6c", 0, 0, 0.1664], ["I", "18f", 0.0096, 0.3355, 0.9197]], "relaxed_in": "PBEsol", "starting_structure": "a measured one from the Crystallography Open Database", "before_relaxation": {"space_group": "R-3", "cell": {"a": 7.516, "c": 20.718}, "sites": [["Bi", "6c", 0, 0, 0.1667], ["I", "18f", 0.002, 0.3415, 0.9195]]}}, "values": {"volume_Å3_per_atom": 43.19, "density_g_per_cm3": 5.67, "formation_energy_eV_per_atom": -0.448, "band_gap_eV": 2.4, "least_direct_gap_eV": 2.41, "magnetic_order": "none"}, "measured": ["Measured at an unlisted temperature: a = 7.516 Å and c = 20.718 Å (Zeitschrift für Kristallographie 123, 67, 1966; COD 8104287). The relaxed volume is 2.2% larger. In the measured cell, the relaxed fractional coordinates put every atom within 0.09 Å of its measured place."], "notes_on_the_results": {"notes": ["Relaxed BiI₃: space group R-3, 8 atoms in the primitive cell, 43.19 Å³ per atom, 5.67 g/cm³", "Neighbours: Bi has 6 I (3 at 3.07 and 3 at 3.08 Å) [BiI₆ octahedron]. I has 2 Bi at 3.07 and 3.08 Å (91° apart).", "The strongest bonds, judged by their lengths, form layers, and the shortest contact between those is I–I at 4.19 Å.", "Formation energy: −0.448 eV per atom, from rhombohedral Bi (space group R-3m) and solid I₂ (space group Cmce).", "Magnetism: no moments survive from a start with parallel spins.", "Band gap (PBEsol): 2.40 eV, indirect, from a point near k = (0.1, 0.05, 0.83) to a point near k = (0, 0, 1.2). At their nearest, the two edges' k-points lie 0.16 Å⁻¹ apart. The least direct gap is 2.41 eV, at a point near k = (0, 0, 1). Spin–orbit coupling, which is left out, may narrow this gap. In our tests on 266 insulators with bismuth, pooled over methods from PBE and r²SCAN to hybrids and G₀W₀, it took 0.45 eV off the gap in the median, and up to 1.7. Here k is in the reciprocal axes of the conventional cell."]}, "run_times": {"this_calculation": ["PBEsol single point (8 atoms, 3×3×3 k-mesh, spin-polarised): 9 s on 4 vCPUs (AMD EPYC).", "PBEsol relaxation (8 atoms, 3×3×3 k-mesh, 6 steps): 14 s on 4 vCPUs (AMD EPYC).", "PBEsol relaxation (8 atoms, 5×5×5 k-mesh, 5 steps): 6 s on 16 vCPUs (AMD EPYC).", "PBEsol single point with band energies, 4 runs (8 atoms, 3×3×3 k-mesh): from 5 s (bands at 10 k-points) to 12 s (bands at 52 k-points) on 4 vCPUs (AMD EPYC), summing to 36 s.", "Together these used 5.5 vCPU-minutes."]}}